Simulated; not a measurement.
{"formula": "AgInSbSe4", "space_group": "Imma", "property": "orbital make-up of the electronic states", "method": {"name": "r²SCAN+rVV10, with Löwdin's projections of the states", "program": "our DFT code", "known_error": "In our tests on 61 crystals, our DFT code and VASP agreed within 0.05 eV on a centre and 1 point on a share nine times in ten, but another choice of orbitals often changes a share by 10 to 60% of itself, and typically moves a centre by 0.1 eV, or by 0.3 for an early metal's d and 0.7 for a metal's p."}, "notes": ["Our DFT code projects the states on free atoms' orbitals, made orthogonal by Löwdin's method, and our own script averages over energy, so counts and shares are approximate.", "A shell's centre is the mean energy of the middle 80% of its filled states, over all its element's atoms, and its marks are the means around their 10% and 90% points. Its count includes its share of the bonds, so a formally empty shell has one too.", "Energies are from the Fermi level, and states are counted down to −12 eV, or −17 for In 5s, In 5p, Sb 5s, Sb 5p and Se 4p. A shell may have gaps between its marks, so its centre is a mean and needn't be a level. Weight in a distant band can pull a mark far out, and the centre too.", "Densities of states are of both spins, and are converged to about 5%, except beside narrow peaks and in dips. Those at the Fermi level are averaged over about 0.1 eV, so beside a steep edge they take in its tail.", "The rest of the states lies in shells that aren't named, such as most elements' outer s, or in no orbital, as between the atoms. Most metals' empty p shells aren't projected on, so their neighbours' counts and shares take in part of that weight.", "These states are calculated without spin–orbit coupling, which would split In 5p, Sb 5p and Se 4p."], "structure": {"cell": {"a": 7.919, "b": 7.985, "c": 11.614}, "sites": [["Ag", "4e", 0, 0.25, 0.6177], ["In", "4a", 0, 0, 0], ["Sb", "4c", 0.25, 0.25, 0.25], ["Se", "8h", 0, 0.0028, 0.2409], ["Se", "8i", 0.235, 0.25, 0.0111]], "relaxed_in": "r²SCAN+rVV10", "starting_structure": "a calculated one from the Alexandria database"}, "values": {"filled_shells": {"Ag 4d": {"electrons_per_atom": 9.8, "centre_eV": -3.76, "lower_mark_eV": -4.7, "upper_mark_eV": -1.8}, "In 5s": {"electrons_per_atom": 1.0, "centre_eV": -6.35, "lower_mark_eV": -12.7, "upper_mark_eV": -3.7}, "In 5p": {"electrons_per_atom": 1.6, "centre_eV": null, "lower_mark_eV": null, "upper_mark_eV": -2.0}, "Sb 5s": {"electrons_per_atom": 1.8, "centre_eV": -9.13, "lower_mark_eV": -13.8, "upper_mark_eV": -2.1}, "Sb 5p": {"electrons_per_atom": 2.5, "centre_eV": null, "lower_mark_eV": null, "upper_mark_eV": -2.4}, "Se 4p": {"electrons_per_atom": 4.6, "centre_eV": -2.85, "lower_mark_eV": -5.7, "upper_mark_eV": -0.8}}, "states_at_the_fermi_level_per_eV_per_atom": 0.36, "mean_states_per_eV_per_atom_in_ranges_from_the_fermi_level": {"−1.5 to 0 eV": 0.59, "−0.3 to 0 eV": 0.31, "0 to 0.3 eV": 0.41, "0 to 1.5 eV": 0.11}, "shares_at_the_fermi_level_percent": {"Se 4p": 71, "Sb 5s": 19, "Ag 4d": 4, "Sb 5p": 1, "In 5p": 1, "the rest": 3}, "states_at_the_fermi_level_per_eV_per_atom_of_its_element": {"Ag 4d": 0.11, "In 5s": 0.006, "In 5p": 0.014, "Sb 5s": 0.48, "Sb 5p": 0.034, "Se 4p": 0.45}}, "ground_state": {"method": "r²SCAN+rVV10", "program": "our DFT code", "energy_above_hull_meV_per_atom": 38, "magnetic_order": "none"}, "notes_on_the_results": {"notes": ["Part of In 5p lies far down, among the s bands, which pull its lower mark down to −13.7 eV, and can pull its centre too, which comes out at −6.33 eV, so neither is given as a value.", "Part of Sb 5p lies far down, among the s bands, which pull its lower mark down to −12.1 eV, and can pull its centre too, which comes out at −4.85 eV, so neither is given as a value.", "Within 1.5 eV of the Fermi level the density of states, per eV and atom and averaged over about 0.1 eV, is highest (0.89) at −1.00 eV. Unaveraged, it is under 0.002, as in a gap or a very light band, from about +0.42 to +0.97 eV."]}, "run_times": {"this_property": ["Our DFT code, r²SCAN+rVV10 single point with density of states (14 atoms, 6×6×6 k-mesh, 12×12×12 k-mesh for the density of states): 90 s on 16 vCPUs (AMD EPYC)."]}}